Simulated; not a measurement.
{"formula": "Rb3Ca(PO4)2", "space_group": "C2/m", "property": "band gap", "method": {"name": "HSE06, without phonons or spin–orbit coupling", "program": "dft", "known_error": "We have no test on such magnets, and in our tests on 44 magnetic insulators of 3d metals HSE06 missed the measured gap by 0.7 eV on average."}, "notes": ["Coordinates of k are in the reciprocal axes of the conventional cell.", "The remaining notes are on the crystal's structure and ground state.", "r²SCAN can choose the wrong magnetic order, or give one to a crystal that really has none."], "caution": "The crystal's structure or ground state is in some doubt; see the notes after the results.", "values": {"band_gap_eV": 0.7, "gap_type": "direct", "valence_top_at": "zone-boundary point k = (1, 0, −0.5)", "conduction_bottom_at": "zone-boundary point k = (1, 0, −0.5)", "least_direct_gap_eV": 0.7, "sizes_of_the_largest_moments_within_atomic_spheres_μB": {"O": 0.29}}, "structure": {"cell": {"a": 10.16, "b": 5.801, "c": 7.691, "beta": 95.05}, "sites": [["Rb", "2a", 0, 0, 0], ["Rb", "4i", 0.3264, 0, 0.2947], ["Ca", "2c", 0, 0, 0.5], ["P", "4i", 0.3472, 0, 0.74], ["O", "4i", 0.1966, 0, 0.6899], ["O", "4i", 0.3642, 0, 0.9424], ["O", "8j", 0.0895, 0.2823, 0.3308]], "relaxed_in": "r²SCAN", "starting_structure": "a calculated one from the Alexandria database"}, "ground_state": {"method": "r²SCAN", "program": "dft", "energy_above_hull_meV_per_atom": 30, "band_gap_eV": 0.22, "magnetic_order": "ferromagnetic", "kind_of_order_is_decided_in_this_method": false}, "notes_on_the_results": {"notes": ["Both edges belong to the minority spin.", "The remaining notes are on the crystal's structure and ground state.", "The crystal's relaxation began in space group P-3m1 with 14 atoms in the primitive cell, and didn't keep that symmetry.", "The magnetic order is undecided, since the lowest states are too close to rank with confidence.", "The gap depends on the order: in r²SCAN and on the same k-points, another state, with opposed spins and no net moment, has a gap that is 0.12 eV wider."]}, "run_times": {"this_property": ["HSE06 single point with band energies, 2 runs (14 atoms, 36 k-points, bands at 5 k-points, spin-polarised): 28 to 29 s each on 16 vCPUs (Intel Xeon)."]}}